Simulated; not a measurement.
{"formula": "TiIrCuZn", "space_group": "I-4m2", "property": "relaxed structure and formation energy", "method": {"name": "r²SCAN", "program": "dft", "known_error": "On alloys and other crystals with few anions or none in our tests, it missed measured formation enthalpies by 0.05 eV per atom and volumes by 1.5% on average. Its competing phases and elements may have used any of our builds. Put on one zero, their energies agreed within 0.13 meV per atom in nine of ten, but about one magnetic run in fifty ended in another state."}, "notes": ["A learned potential took the relaxation's first steps, and DFT finished it. No distortion of lower symmetry was looked for, except any that an order of spins or orbitals brings, so the crystal may be unstable against one.", "The values with spin–orbit coupling rest on a further run, with no atom moved. All the others leave it out.", "The hull is built from a list of measured and predicted phases of these elements, in the same method. Most of those were relaxed by a learned potential and then loosely by DFT, which in a few left the potential's cell as it was.", "In our tests the cohesive energies of 22 transition metals missed by 0.4 eV per atom on average, and a compound carries its elements' errors in proportion.", "The states at the Fermi level are averaged over about 0.1 eV.", "The formation energy is relative to ω-Ti (lower in r²SCAN than its usual form), fcc Ir, fcc Cu and hcp Zn.", "Our list of phases has no other structure of this formula, so none was compared."], "values": {"formation_energy_eV_per_atom": -0.463, "energy_above_hull_meV_per_atom": 71, "cohesive_energy_eV_per_atom": 4.76, "band_gap_eV": 0.0, "states_at_fermi_level_per_eV_per_atom": 0.43, "unenhanced_sommerfeld_coefficient_mJ_per_K2_per_mol_of_atoms": 1.01, "density_g_per_cm3": 11.21, "volume_Å3_per_atom": 13.66, "magnetic_order": "none", "formation_energy_with_spin_orbit_eV_per_atom": -0.457, "band_gap_with_spin_orbit_eV": 0.0, "states_at_fermi_level_with_spin_orbit_per_eV_per_atom": 0.41, "dimensions_of_bonding": 3, "is_polar": false, "nearest_neighbours_Å": {"Ir–Zn": 2.66, "Ti–Cu": 2.66, "Ti–Ir": 2.66}, "neighbours": {"Ti": "4 Ir at 2.66 Å, 4 Cu at 2.66 Å and 4 Zn at 2.74 Å [cuboctahedron]", "Ir": "4 Ti at 2.66 Å, 4 Zn at 2.66 Å and 4 Cu at 2.74 Å [cuboctahedron]", "Cu": "4 Ti at 2.66 Å, 4 Zn at 2.66 Å and 4 Ir at 2.74 Å [cuboctahedron]", "Zn": "4 Ir at 2.66 Å, 4 Cu at 2.66 Å and 4 Ti at 2.74 Å [cuboctahedron]"}, "shortest_distances_of_other_pairs_Å": {"Ti–Ti": 3.88, "Ir–Ir": 3.88, "Cu–Cu": 3.88, "Zn–Zn": 3.88}, "lowest_mixture_of_other_formulas": [{"formula": "TiIr", "space_group": "Cmmm", "share_of_atoms": 0.5, "formation_energy_eV_per_atom": -0.957, "structure_is_from": "OQMD"}, {"formula": "Cu5Zn8", "space_group": "I-43m", "share_of_atoms": 0.342, "formation_energy_eV_per_atom": -0.126, "structure_is_from": "the Materials Project"}, {"formula": "Cu3Zn", "space_group": "Pm-3m", "share_of_atoms": 0.158, "formation_energy_eV_per_atom": -0.076, "structure_is_by_analogy": true}], "energy_above_that_mixture_meV_per_atom": 71}, "structure": {"cell": {"a": 3.878, "c": 7.268}, "sites": [["Ti", "2a", 0, 0, 0], ["Ir", "2c", 0, 0.5, 0.25], ["Cu", "2d", 0, 0.5, 0.75], ["Zn", "2b", 0, 0, 0.5]], "relaxed_in": "r²SCAN", "before_relaxation": {"source": "a calculated one from the Alexandria database", "space_group": "I-4m2", "cell": {"a": 3.913, "c": 7.345}, "sites": [["Ti", "2a", 0, 0, 0], ["Ir", "2c", 0, 0.5, 0.25], ["Cu", "2d", 0, 0.5, 0.75], ["Zn", "2b", 0, 0, 0.5]]}}, "notes_on_the_results": {"notes": ["No lower state came from starting with parallel or opposed spins."]}, "run_times": {"relaxation_and_ground_state": ["The learned potential PET-MAD, first guess at the structure, which DFT may not use (4 atoms): 14 s on 4 vCPUs (AMD EPYC).", "r²SCAN single point, 8 runs: from 6 s (4 atoms, 600 k-points, light settings) to 39 s (8 atoms, 300 k-points, spin-polarised, light settings) on 4 vCPUs (Intel Xeon), summing to 2.2 min.", "r²SCAN relaxation (4 atoms, 800 k-points, 6 steps): 12 s on 4 vCPUs (Intel Xeon).", "r²SCAN relaxation (4 atoms, 3,888 k-points, 4 steps): 21 s on 16 vCPUs (Intel Xeon).", "r²SCAN single point with band energies (4 atoms, 800 k-points, bands at 336 k-points): 25 s on 4 vCPUs (Intel Xeon).", "r²SCAN single point with density of states (4 atoms, 15×15×15 k-mesh): 30 s on 4 vCPUs (Intel Xeon).", "r²SCAN+SOC single point with density of states (4 atoms, 15×15×15 k-mesh): 40 s on 16 vCPUs (Intel Xeon).", "Together these used 30 vCPU-minutes."]}}